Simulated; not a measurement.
{"formula": "KAsO3", "space_group": "P2_12_12_1", "property": "orbital make-up of the electronic states", "method": {"name": "r²SCAN, with Löwdin's projections of the states", "program": "our DFT code", "known_error": "In our tests on 61 crystals, our DFT code and VASP agreed within 0.05 eV on a centre and 1 point on a share nine times in ten, but another choice of orbitals often changes a share by 10 to 60% of itself, and typically moves a centre by 0.1 eV, or by 0.3 for an early metal's d and 0.7 for a metal's p."}, "notes": ["Our DFT code projects the states on free atoms' orbitals, made orthogonal by Löwdin's method, and our own script averages over energy, so counts and shares are approximate.", "A shell's centre is the mean energy of the middle 80% of its filled states, over all its element's atoms, and its marks are the means around their 10% and 90% points. Its count includes its share of the bonds, so a formally empty shell has one too.", "What a shell has below the lowest energy that is counted, as in the 2s bands of N, O and F, is left out, so its count can be short.", "Energies are from the valence-band top, and states are counted down to −12 eV, or −17 for K 3p and As 4s. A shell may have gaps between its marks, so its centre is a mean and needn't be a level. Weight in a distant band can pull a mark far out, and the centre too.", "The shares of the highest filled and the lowest empty state are means over any states that are degenerate with them. Those within 0.3 eV can differ, since a flatter band nearby can outweigh that state.", "The remaining notes are on the crystal's structure and ground state.", "A real form can lie above another if it is made at high pressure or temperature. DFT can also misrank two forms, as r²SCAN puts rutile above anatase, and hcp Co above bcc.", "The gap in r²SCAN is typically 20 to 30% too narrow, by our tests."], "caution": "Some of these results are doubtful; see the notes after them.", "values": {"filled_shells": {"K 3p": {"electrons_per_atom": 6.0, "centre_eV": -10.55, "lower_mark_eV": -10.6, "upper_mark_eV": -10.5}, "As 4s": {"electrons_per_atom": 0.5, "centre_eV": -7.96, "lower_mark_eV": -9.8, "upper_mark_eV": -4.9}, "As 4p": {"electrons_per_atom": 1.3, "centre_eV": -4.23, "lower_mark_eV": -8.0, "upper_mark_eV": -1.4}, "O 2p": {"electrons_per_atom": 5.0, "centre_eV": -1.87, "lower_mark_eV": -5.8, "upper_mark_eV": -0.2}}, "shares_within_0.3_eV_of_the_valence_band_top_percent": {"O 2p": 98, "the rest": 2}, "shares_within_0.3_eV_of_the_conduction_band_bottom_percent": {"O 2p": 26, "As 4s": 20, "As 4p": 1, "the rest": 53}, "shares_of_the_highest_filled_state_percent": {"O 2p": 99, "the rest": 1}, "shares_of_the_lowest_empty_state_percent": {"O 2p": 23, "As 4s": 18, "the rest": 58}}, "structure": {"cell": {"a": 4.601, "b": 5.917, "c": 12.908}, "sites": [["K", "4a", 0.2109, 0.1836, 0.141], ["As", "4a", 0.1623, 0.809, 0.922], ["O", "4a", 0.2117, 0.2794, 0.5459], ["O", "4a", 0.2218, 0.0802, 0.9081], ["O", "4a", 0.2314, 0.6216, 0.832]], "relaxed_in": "r²SCAN", "starting_structure": "a calculated one from the Materials Project"}, "ground_state": {"method": "r²SCAN", "program": "our DFT code", "energy_above_hull_meV_per_atom": 10, "magnetic_order": "none"}, "notes_on_the_results": {"notes": ["The highest energy at which K 3p holds most of the states is −10.44 eV, and the next band begins 0.55 eV above that.", "The rest of the states lies in shells that aren't named, such as most elements' outer s, or in no orbital, as between the atoms. At the conduction-band bottom it is so large that the named shells are a poor description. Most metals' empty p shells aren't projected on, so their neighbours' counts and shares take in part of that weight.", "The remaining notes are on the crystal's structure and ground state.", "The crystal lies 10 meV per atom above another structure of this formula, a measured one (COD 4511758) in space group Pbcn."]}, "run_times": {"this_property": ["Our DFT code, r²SCAN single point with density of states (20 atoms, 90 k-points, 600-point k-mesh for the density of states): 46 s on 16 vCPUs (AMD EPYC)."]}}